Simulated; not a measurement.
{"formula": "BaSnS3", "space_group": "Pnma", "property": "point defect", "of": {"defect": "La on Ba's site"}, "method": {"name": "r²SCAN+rVV10 supercell at one k-point, searched from several starting structures in PBEsol, corrected for its size, and set against HSE06's band edges", "program": "VASP 6.6.1, with our DFT code for the band edges and the permittivity, and pydefect 0.10.1 for the correction"}, "notes": ["Charges from +1 to −1 were calculated, in a supercell of 80 atoms whose images lie 11.6 Å apart. There, at one mean-value k-point, away from Γ, VASP relaxed ten defect structures with PBEsol, and then, with r²SCAN+rVV10, the best at each charge that the defect held. A relaxation stops, often at its first step in the second functional, once it is predicted to gain under 4 meV more in the first or 8 meV in the second, and that gain is counted. One that runs out of steps may have up to 50 meV left. The size correction (after Kumagai and Oba) uses a static permittivity of 12 to 20 by axis.", "Only the nearest neighbours are listed, so longer bonds may be left out.", "The remaining notes are on the crystal's structure and ground state.", "The gap in r²SCAN+rVV10 is typically 20 to 30% too narrow, by our tests."], "caution": "Some of these results are doubtful; see the notes after them.", "structure": {"cell": {"a": 8.533, "b": 3.933, "c": 14.56}, "sites": [["Ba", "4c", 0.0775, 0.25, 0.174], ["Sn", "4c", 0.3322, 0.25, 0.9427], ["S", "4c", 0.21, 0.25, 0.7903], ["S", "4c", 0.3387, 0.25, 0.5025], ["S", "4c", 0.4719, 0.25, 0.1011]], "relaxed_in": "r²SCAN+rVV10", "starting_structure": "a calculated one from the Materials Project"}, "values": {"host_band_gap_eV": 1.69, "stable_charges": [1, 0], "further_charges_may_be_stable": true, "transition_levels": [{"charges": "+1/0", "above_valence_band_eV": null, "below_conduction_band_eV": null}], "formation_energy_with_fermi_level_at_valence_band_top_eV": {"+1": -1.18, "0": null}, "formation_energy_with_fermi_level_in_mid_gap_eV": -0.33, "growth_for_these_energies": {"favours_the_defect": "most", "chemical_potentials_from_elements_at_0_K_eV": {"La": -5.41, "Ba": -4.45}, "in_equilibrium_with": ["solid SnS from the Materials Project", "solid La₂SnS₅ from the Materials Project"]}, "unpaired_electrons": {"+1": 0, "0": 1}}, "ground_state": {"method": "r²SCAN+rVV10", "program": "our DFT code", "energy_above_hull_meV_per_atom": 0, "magnetic_order": "none"}, "notes_on_the_results": {"notes": ["Aligned by the mean electrostatic potential, HSE06's valence-band top lies 0.37 eV below r²SCAN+rVV10's, and its conduction-band bottom 0.16 eV above r²SCAN+rVV10's, whose gap is 1.16 eV with the supercell's settings. These values leave out spin–orbit coupling, which hardly changes the ground state's gap. Unless it is said below, a deep level stays put while those edges move, so its depth changes by that edge's shift.", "It isn't known whether the defect can turn negative.", "At a charge of +1, it has 9 S at 3.00 to 3.55 Å, where Ba had 9 S at 3.17 to 3.53 Å. At a charge of 0 the defect has the localised electron. 21% of its orbital is on one Sn, with 13% on another Sn and 7% on one S nearby. The first Sn's 6 bonds to S, of 2.48 to 2.65 Å, lengthen by between 0.04 and 0.08 Å.", "Where La has a partly filled d or f shell, its levels are less sure, since r²SCAN misplaces such a shell. At a charge of −1 the extra electrons spread widely from each of the search's usual starting structures that settled in PBEsol, whose conduction band lies too low. So four distorted starting structures were relaxed again at a k-point where that band lies 0.10 eV higher. None gave a settled structure with those electrons localised in the gap. A DX centre isn't ruled out.", "These further numbers aren't settled. The distortion that traps the electron costs 0.31 eV, so that its light would peak at 1.34 eV.", "At a charge of 0 the electron is loosely trapped. In our tests such ones came out up to 1.1 eV deeper than in HSE06, so that charge's energy and levels aren't settled.", "These numbers aren't settled, and are only for information. With the Fermi level at the valence-band top, the formation energy came out at 0.47 eV at a charge of 0. A localised carrier's energy is from an orbital of the distorted cell without it, and moves with its band edge from r²SCAN to HSE06. Counted from the valence-band top, the runs put the level (+1/0) at 1.65 eV.", "With the Fermi level less than 1.18 eV above the valence-band top its energy is below zero, so it would form until it had pushed the Fermi level back."], "on_the_method": {"known_error": "Twenty donors' levels were 0.15 eV from measured ones on average, but the seven deeper than 0.1 eV were 0.4 off and the worst 1.4; formation energies were 0.5 eV off for Schottky and Frenkel pairs, nearly all in halides, and a like calculation of neutral oxygen vacancies was 0.8 eV off."}}, "run_times": {"this_property": ["Our DFT code, r²SCAN single point, 2 runs (20 atoms): 16 s (20 k-points) and 21 s (84 k-points) on 4 vCPUs (AMD EPYC).", "Our DFT code, r²SCAN single point with band energies, 2 runs (20 atoms, 20 k-points): 7 s (bands at 25 k-points) and 12 s (bands at 46 k-points) on 16 vCPUs (AMD EPYC).", "Our DFT code, r²SCAN single point with band energies (20 atoms, 20 k-points, bands at 7 k-points): 9 s on 4 vCPUs (AMD EPYC).", "Our DFT code, HSE06 single point with band energies (20 atoms, 32 k-points, bands at 4 k-points): 2.7 min on 32 vCPUs (AMD EPYC).", "Our DFT code, r²SCAN single point with band energies (20 atoms, 42 k-points, bands at 4 k-points): 19 s on 4 vCPUs (AMD EPYC).", "Our DFT code, r²SCAN DFPT Γ-point phonons, permittivity and Born charges with their ground state (20 atoms, 48 k-points, further k-points of its own for the field's response): 87 s on 16 vCPUs (AMD EPYC).", "pydefect, finite-size charge corrections, 14 runs: 2 to 4 s each on 4 vCPUs (AMD EPYC), summing to 40 s.", "Its runs, timed or not, include those on the perfect crystal, and any on an element, but not those behind its hull of competing phases."]}}